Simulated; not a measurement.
{"formula": "LaFe2GeN", "space_group": "Cmcm", "property": "magnetic ground state among collinear orders", "method": {"name": "r²SCAN", "program": "dft", "known_error": "On metals of V to Ni other than oxides and halides in our tests, it told rightly whether a magnet has a net moment or is an antiferromagnet in 82 of 96, made strong magnets' net moments 14% too large on average, and gave moments to 13 of 22 that have no magnetic order. Its competing phases and elements may have used any of our builds. Put on one zero, their energies agreed within 0.13 meV per atom in nine of ten, but about one magnetic run in fifty ended in another state."}, "notes": ["The moments are spins alone, and a site's is that within a sphere whose radius is about 0.4 of its atom's shortest bond.", "Plain r²SCAN's moments in the antiferromagnetic metals that we tested were about right where the measured ones are large, but 1 to 2 μB too high where those are about 2 μB or less. Plain r²SCAN also gives moments, small or large, to many metals that have no magnetic order."], "caution": "Some of these results are doubtful; see the notes after them.", "structure": {"cell": {"a": 3.774, "b": 11.144, "c": 7.387}, "sites": [["La", "4c", 0, 0.4567, 0.25], ["Fe", "8f", 0, 0.166, 0.0516], ["Ge", "4c", 0, 0.7306, 0.25], ["N", "4a", 0, 0, 0]], "relaxed_in": "r²SCAN", "starting_structure": "a calculated one from the Alexandria database"}, "values": {"magnetic_order": "antiferromagnetic", "kind_of_order_is_decided_in_this_method": true, "net_moment_μB_per_formula_unit": 0.0, "site_moments_μB": {"Fe": [2.57, -2.57]}, "list_of_orders": [{"order": "the ground state's order (spins opposed in none of the Fe–Fe pairs at 2.69 Å, all at 2.93 Å and all at 3.92 Å)", "energy_meV_per_magnetic_atom": -122}, {"order": "spins opposed in none of the Fe–Fe pairs at 2.69 Å, all at 2.93 Å and none at 3.92 Å", "energy_meV_per_magnetic_atom": -25}, {"order": "spins opposed in none of the Fe–Fe pairs at 2.69 Å, none at 2.93 Å and all at 3.92 Å", "energy_meV_per_magnetic_atom": -8.6}, {"order": "spins opposed in half of the Fe–Fe pairs at 2.69 Å, all at 2.93 Å and all at 3.92 Å", "energy_meV_per_magnetic_atom": -4.7}, {"order": "parallel spins", "energy_meV_per_magnetic_atom": 0}]}, "ground_state": {"method": "r²SCAN", "program": "dft", "energy_above_hull_meV_per_atom": 0}, "notes_on_the_results": {"notes": ["By their coarse meshes of k-points, the list's energies can be several meV off.", "Spins are parallel out to 2.77 Å, and opposed in all of the Fe–Fe pairs at 2.93 Å and in 1/3 at 3.78 Å. The pairs that N bridges at over 140° are Fe–N–Fe at 3.78 Å (180°), all opposed.", "This is the lowest state found from 14 collinear starts. The list's distances and energies, per Fe, are from rougher runs with fewer k-points, on the structure relaxed from parallel spins. With the two compared states relaxed and with the full k-points, this state lies 156 meV per Fe below parallel spins. The list leaves out further states, from +6.3 up.", "The ground state's bands, in r²SCAN, touch or overlap only slightly, and that functional can close a real gap."]}}